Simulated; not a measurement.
{"formula": "AgCd2InSe4", "space_group": "I-42m", "property": "thermal expansion", "method": {"name": "the quasi-harmonic approximation to first order (Grüneisen's relation), by finite displacements in r²SCAN+rVV10", "program": "The DFT code for the forces and stresses, with our own scripts for the phonons and their sums", "known_error": "In our test of r²SCAN on 31 insulators without moments, mostly simple and all bonded in three dimensions, which left out unsettled results, the mean coefficient near 300 K was typically 9% from the measured one, and nine in ten were within 20%."}, "notes": ["Wavevectors q are in the reciprocal axes of the conventional cell.", "The remaining notes are on the crystal's structure and ground state.", "r²SCAN+rVV10 puts Cu's and Ag's filled d levels too high, so such a compound's gap is typically 0.6 to 1.1 eV too narrow, and can close."], "values": {"mean_linear_expansion_at_300_K_1e-6_per_K": null}, "structure": {"cell": {"a": 6.115, "c": 11.978}, "sites": [["Ag", "2a", 0, 0, 0], ["Cd", "4d", 0, 0.5, 0.25], ["In", "2b", 0, 0, 0.5], ["Se", "8i", 0.2468, 0.2468, 0.3769]], "relaxed_in": "r²SCAN+rVV10", "starting_structure": "a calculated one from the Alexandria database"}, "ground_state": {"method": "r²SCAN+rVV10", "program": "dft", "energy_above_hull_meV_per_atom": 1, "magnetic_order": "none"}, "notes_on_the_results": {"notes": ["The expansion isn't settled, since its modes vary too much over the zone: a set of wavevectors and a finer one give mean linear coefficients of 2.5 and 2.6 × 10⁻⁶/K, and differ by up to 1.5 along an axis. The numbers that follow may be far off, and aren't counted as results. The phonons are frozen waves at 3 special wavevectors, in supercells of up to 32 atoms, with the crystal pulled and pushed by up to 0.8%. As a check, a set that samples the zone more coarsely (2 special wavevectors, in supercells of up to 32 atoms) gives a mean coefficient of 2.5 × 10⁻⁶/K and a mean Grüneisen parameter of 0.29, both at 300 K. Along an axis the two sets' coefficients differ by up to 1.5 × 10⁻⁶/K. Both sets were chosen by the learned potentials PET-OMAD and PET-MAD, which give 3.6 and 6.4 × 10⁻⁶/K for the mean coefficient at 300 K, on structures that the potentials relaxed and DFT didn't.", "At 300 K the mean linear coefficient is 2.6 × 10⁻⁶/K: 3.5 across c and 0.7 along c. The mean coefficient is 2.0 at 200 K, 2.8 at 400 K, 2.9 at 500 K, 3.0 at 700 K, 3.0 at 1000 K and 3.1 at 1300 K, and averages 2.9 from 300 to 1000 K. The modes and the stiffness are kept as at 0 K, so above 300 K a real crystal's coefficient usually rises further than these do. At 100 K these wavevectors give −0.4, which may be far off, since they stand poorly for the lowest modes.", "At 300 K the coefficient is the mean Grüneisen parameter, 0.29, times the heat capacity, 1.42 J/(K cm³), over three times the bulk modulus, 53.4 GPa by Reuss's bound, all at the volume that zero-point motion gives at 0 K. The first two multiply to the thermal pressure coefficient, by which the pressure rises at fixed volume: 0.41 MPa/K. The full quasi-harmonic approximation, which lets the crystal soften as it swells and here, as a simplification, takes each frequency as a straight line in the strain, gives 2.7 × 10⁻⁶/K, and in insulators tends to overshoot.", "The lowest third of the modes, at 40 cm⁻¹ on average and with 35% of their kinetic energy on Cd, have a Grüneisen parameter of −2.24, and add −6.8 × 10⁻⁶/K to the mean coefficient. For the middle third (134 cm⁻¹, 50% on Se) those are 1.67 and 4.9, and for the highest (195 cm⁻¹, 70% on Se) 1.57 and 4.5. In the coarser set of wavevectors the parameters differ from these by up to 0.01, and the frequencies by up to 1%.", "Modes with a negative Grüneisen parameter, which stiffen as the crystal swells, take 6.8 × 10⁻⁶/K from the mean coefficient, which is 73% of what the rest adds. In the coarser set that share is 73%. They lie at 36 cm⁻¹ on average, with 34% of their kinetic energy on Cd.", "If the cell were held, the thermal pressure would grow by 0.43 across c and 0.38 along c, in MPa/K. The compliances that turn that into strain, at the volume of 0 K, are S₁₁ + S₁₂ = 26.6, S₁₃ = −20.7 and S₃₃ = 48.1 per TPa.", "Zero-point motion changes the static crystal's volume by +0.30%, and warming to 300 K by a further +0.02%, which makes 28.09 Å³ per atom. That takes the bulk modulus from the static crystal's 54.1 GPa to 53.4. The heat capacity at 300 K is 24.0 J/(K·mol of atoms) at constant volume, and 24.1 at constant pressure.", "The calculated modes' frequencies follow, in cm⁻¹ at the volume of 0 K, with each one's Grüneisen parameter under an even pressure in brackets. At q = (1/4, 1/4, 1/2), which stands for 50.0% of the zone: 24 (−3.12), 26 (−2.42), 31 (−4.51), 35 (−3.16), 40 (−2.88), 48 (−1.10), 55 (−0.97), 57 (−0.80), 83 (1.07), 112 (1.65), 113 (1.68), 118 (1.16), 155 (2.04), 159 (1.99), 163 (1.85), 171 (1.97), 175 (1.87), 179 (1.81), 185 (1.52), 190 (1.68), 195 (1.43), 208 (1.47), 208 (1.44), 218 (1.31). At q = (1/4, 1/4, 0), which stands for 25.0% of the zone: 21 (−2.49), 31 (−4.94), 31 (−1.71), 34 (−3.05), 43 (−2.12), 52 (−0.48), 55 (−0.93), 61 (−0.93), 65 (1.17), 111 (1.64), 112 (1.61), 127 (1.19), 157 (1.83), 160 (1.97), 161 (1.95), 168 (1.99), 174 (1.70), 176 (1.89), 188 (1.38), 191 (1.75), 196 (1.58), 206 (1.48), 208 (1.49), 219 (1.31). At q = (1/4, 1/4, 1), which stands for 25.0% of the zone: 30 (−3.78), 34 (−2.86), 35 (−1.88), 40 (−1.10), 41 (−2.29), 43 (−2.35), 50 (−1.51), 50 (−1.22), 100 (1.22), 102 (0.91), 113 (1.75), 114 (1.65), 154 (2.12), 158 (2.02), 168 (1.74), 171 (2.05), 176 (1.90), 181 (1.90), 182 (1.65), 190 (1.57), 196 (1.33), 207 (1.44), 210 (1.41), 216 (1.32).", "In DFT the crystal has no imaginary mode at the wavevectors that were calculated for these numbers, near the volume that zero-point motion gives it. It is stable throughout the zone in the learned potentials PET-OMAD, PET-MAD and PET-OMat, on structures that the potentials relaxed and DFT didn't. Left out are defects, melting and other changes of phase, and any anharmonicity beyond the modes' shift with strain.", "A separate calculation of its harmonic spectrum, by frozen waves, found no imaginary mode at its own wavevectors."]}, "run_times": {"this_property": ["The learned potential PET-OMAD, relaxation, and quasi-harmonic phonons in supercells (8-atom unit cell): 1.8 min on 4 vCPUs (AMD EPYC).", "The learned potential PET-MAD, relaxation, and quasi-harmonic phonons in supercells (8-atom unit cell): 2.6 min on 4 vCPUs (AMD EPYC).", "The learned potential PET-OMat, relaxation, and quasi-harmonic phonons in supercells (8-atom unit cell): 1.8 min on 4 vCPUs (AMD EPYC).", "r²SCAN+rVV10 single point, 14 runs (8 atoms, 245 k-points): 12 to 32 s each on 4 vCPUs, summing to 4.1 min.", "r²SCAN+rVV10 single point, 112 runs (32 atoms, 72 k-points): 85 s to 6.1 min each on 16 vCPUs, summing to 6.6 h.", "Together these used 106 vCPU-hours."]}}